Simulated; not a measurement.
{"formula": "MgScCrS4", "space_group": "Imma", "property": "refractive index and optical absorption", "method": {"name": "r²SCAN by independent particles, moved to HSE06's gap, without excitons, local fields, phonons or spin–orbit coupling", "program": "dft", "known_error": "We have no test on magnets, and in our tests on 54 other crystals with direct gaps over 1.2 eV, it missed the refractive index measured below the gap by 3% on average."}, "notes": ["In a magnet one shift for all transitions is crude, and those within an ion's own shell, which colour many such crystals, are missing.", "HSE06 can open a false gap in a magnetic chalcogenide, pnictide or intermetallic compound of V, Cr, Fe, Co or Ni that is really a metal, or make a real gap far too wide: in one of our tests three times the measured one.", "The onsets share the error of HSE06's gap. In our tests on 44 magnetic insulators of 3d metals, HSE06 missed the measured gap, mostly an edge of absorption, by 0.7 eV on average, and was usually too wide.", "The remaining notes are on the crystal's structure and ground state.", "r²SCAN can choose the wrong magnetic order, or give one to a crystal that really has none."], "caution": "The crystal's structure or ground state is in some doubt; see the notes after the results.", "values": {"refractive_index_at_long_wavelengths": 2.5, "electronic_permittivity": 6.24, "refractive_index_at_589_nm": 2.71, "refractive_index_at_589_nm_by_polarisation": {"along a": 2.74, "along b": 2.7, "along c": 2.68}, "birefringence_at_long_wavelengths": 0.038, "birefringence_at_589_nm": 0.056, "abbe_number": null, "onset_of_direct_absorption_at_1_per_μm_eV": 2.78, "onset_above_band_gap_eV": 0.26, "onset_of_direct_absorption_at_10_per_μm_eV": 2.93, "direct_absorption_at_589_nm_per_μm": 0, "efficiency_of_an_ideal_solar_cell_0.5_μm_thick_by_direct_absorption_percent": 7.2}, "structure": {"cell": {"a": 7.35, "b": 7.394, "c": 10.421}, "sites": [["Mg", "4e", 0, 0.25, 0.6237], ["Sc", "4a", 0, 0, 0], ["Cr", "4c", 0.25, 0.25, 0.25], ["S", "8h", 0, 0.0287, 0.247], ["S", "8i", 0.2386, 0.25, 0.0162]], "relaxed_in": "r²SCAN", "starting_structure": "a calculated one from the Materials Project"}, "ground_state": {"method": "r²SCAN", "program": "dft", "energy_above_hull_meV_per_atom": 27, "magnetic_order": "antiferromagnetic"}, "notes_on_the_results": {"notes": ["Every transition is moved up by 0.68 eV, which makes the least direct gap 2.67 eV, as in HSE06. The band gap in HSE06 is 2.52 eV, and without phonons nothing is absorbed between the two.", "The transition across r²SCAN's least direct gap is weak: its Kane energy 2|p|²/m is 0.04 eV, as a mean over polarisations (0.00 along a, 0.13 along b and 0.00 along c). The first transition at that point whose mean Kane energy is 1 eV or more lies 0.88 eV higher.", "Some polarisation reaches 1 per μm at 2.72 eV, and at 2.82 eV all of them do, a spread of 0.10 eV. By axis, it is first reached at 2.82 eV along a, 2.80 eV along b and 2.72 eV along c.", "Up to 10 eV, the mean ε₂, smoothed, has peaks of 6.8 at 3.9 eV and 8.5 at 6.1 eV.", "The mean index rises by 0.2317 from 656 to 486 nm, for an Abbe number of 7.4, which doesn't count, since the crystal absorbs at or near those wavelengths.", "Sunlight (AM1.5G) offers 6.0 mA/cm² above the band gap of 2.52 eV, of which a film 500 nm thick on a mirror, with no reflection at its front, absorbs 3.6 by direct transitions. With only the radiative loss of a perfect absorber with that gap, a film's efficiency would be 7.2%.", "The remaining notes are on the crystal's structure and ground state.", "Without a U, the gap in r²SCAN of a compound with moments on an open d shell can be several times too narrow."]}, "run_times": {"this_property": ["HSE06 single point with band energies (28 atoms, 18 k-points, bands at 8 k-points, spin-polarised): 54 s on 32 vCPUs (AMD EPYC).", "r²SCAN single point with independent-particle optics, 2 runs (28 atoms, 64 k-points, spin-polarised): 36 s (1 k-point for the optics, 85 empty bands) and 17 min (149 empty bands) on 16 vCPUs (AMD EPYC).", "Together these used 5.1 vCPU-hours."]}}